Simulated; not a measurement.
{"formula": "Ta6NbMo", "space_group": "Cmmm", "property": "relaxed structure and formation energy", "method": {"name": "r²SCAN", "program": "dft", "known_error": "On alloys and other crystals with few anions or none in our tests, it missed measured formation enthalpies by 0.05 eV per atom and volumes by 1.5% on average. Its competing phases and elements may have used any of our builds. Put on one zero, their energies agreed within 0.13 meV per atom in nine of ten, but about one magnetic run in fifty ended in another state."}, "notes": ["A learned potential took the relaxation's first steps, and DFT finished it. No distortion of lower symmetry was looked for, except any that an order of spins or orbitals brings, so the crystal may be unstable against one.", "The values with spin–orbit coupling rest on a further run, with no atom moved. All the others leave it out.", "The hull is built from a list of measured and predicted phases of these elements, in the same method. Most of those were relaxed by a learned potential and then loosely by DFT, which in a few left the potential's cell as it was.", "In our tests the cohesive energies of 22 transition metals missed by 0.4 eV per atom on average, and a compound carries its elements' errors in proportion.", "The states at the Fermi level are averaged over about 0.1 eV.", "A label such as Ta1 counts that element's sites, in the structure's order.", "The formation energy is relative to bcc Ta, bcc Nb and bcc Mo.", "Our list of phases has no other structure of this formula, so none was compared."], "values": {"formation_energy_eV_per_atom": -0.034, "energy_above_hull_meV_per_atom": 32, "cohesive_energy_eV_per_atom": 7.51, "band_gap_eV": 0.0, "states_at_fermi_level_per_eV_per_atom": 1.16, "unenhanced_sommerfeld_coefficient_mJ_per_K2_per_mol_of_atoms": 2.74, "density_g_per_cm3": 14.94, "volume_Å3_per_atom": 17.7, "magnetic_order": "none", "formation_energy_with_spin_orbit_eV_per_atom": -0.036, "band_gap_with_spin_orbit_eV": 0.0, "states_at_fermi_level_with_spin_orbit_per_eV_per_atom": 1.2, "dimensions_of_bonding": 3, "is_polar": false, "nearest_neighbours_Å": {"Ta–Mo": 2.82, "Ta–Nb": 2.84, "Ta–Ta": 2.84}, "neighbours": {"Ta1": "2 Mo at 2.84 Å, 2 Nb at 2.84 Å and 10 Ta (4 at 2.84, 4 at 3.28 and 2 at 3.29 Å)", "Ta2": "2 Mo at 2.82 Å, 10 Ta (4 at 2.84 and 6 at 3.19 to 3.38 Å) and 2 Nb at 2.87 Å", "Ta3": "10 Ta (8 at 2.84 and 2 at 3.29 Å), 2 Nb at 3.26 Å and 2 Mo at 3.31 Å", "Nb": "12 Ta (4 at 2.84, 4 at 2.87 and 4 at 3.26 Å) and 2 Mo at 3.29 Å", "Mo": "12 Ta (4 at 2.82, 4 at 2.84 and 4 at 3.31 Å) and 2 Nb at 3.29 Å"}, "lowest_mixture_of_other_formulas": [{"formula": "Ta5Mo2", "space_group": "C2/m", "share_of_atoms": 0.438, "formation_energy_eV_per_atom": -0.141, "structure_is_from": "Alexandria"}, {"formula": "Ta", "space_group": "P-42_1m", "share_of_atoms": 0.354, "formation_energy_eV_per_atom": -0.01, "lies_below_the_elements_reference": true, "structure_is_from": "the Materials Project"}, {"formula": "Ta2Nb3", "space_group": "C2/m", "share_of_atoms": 0.208, "formation_energy_eV_per_atom": -0.005, "structure_is_by_analogy": true}], "energy_above_that_mixture_meV_per_atom": 32}, "structure": {"cell": {"a": 6.573, "b": 9.282, "c": 4.642}, "sites": [["Ta", "4e", 0.25, 0.25, 0], ["Ta", "4h", 0.2574, 0, 0.5], ["Ta", "4j", 0, 0.2463, 0.5], ["Nb", "2a", 0, 0, 0], ["Mo", "2b", 0.5, 0, 0]], "relaxed_in": "r²SCAN", "before_relaxation": {"source": "a calculated one from the Alexandria database", "space_group": "Cmmm", "cell": {"a": 6.641, "b": 9.322, "c": 4.64}, "sites": [["Ta", "4e", 0.25, 0.25, 0], ["Ta", "4h", 0.2576, 0, 0.5], ["Ta", "4j", 0, 0.2463, 0.5], ["Nb", "2a", 0, 0, 0], ["Mo", "2b", 0.5, 0, 0]]}}, "notes_on_the_results": {"notes": ["No lower state came from starting with parallel or opposed spins."]}, "run_times": {"relaxation_and_ground_state": ["The learned potential PET-MAD, first guess at the structure, which DFT may not use (8 atoms): 12 s on 4 vCPUs (AMD EPYC).", "r²SCAN single point, 19 runs (8 atoms): from 13 s (72 k-points, spin-polarised) to 88 s (216 k-points, spin-polarised, light settings) on 4 vCPUs, summing to 8.0 min.", "r²SCAN single point, 2 runs (16 atoms, 108 k-points, spin-polarised, light settings): 12 to 13 s each on 16 vCPUs (AMD EPYC).", "r²SCAN relaxation (8 atoms, 256 k-points, 5 steps): 7 s on 16 vCPUs (AMD EPYC).", "r²SCAN single point with band energies (8 atoms, 288 k-points, bands at 260 k-points): 9 s on 16 vCPUs (AMD EPYC).", "r²SCAN single point with density of states (8 atoms, 175 k-points, 1,400-point k-mesh for the density of states): 7 s on 16 vCPUs (AMD EPYC).", "r²SCAN+SOC single point with density of states (8 atoms, 175 k-points, 1,400-point k-mesh for the density of states): 22 s on 16 vCPUs (AMD EPYC).", "Together these used 52 vCPU-minutes."]}}